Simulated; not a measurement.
{"formula": "La3Rh2Pd2Ge4", "space_group": "Immm", "property": "electric field gradients and quadrupole couplings", "method": {"name": "r²SCAN", "program": "our DFT code", "known_error": "In our tests on 74 crystals, 83 quadrupole couplings of various elements lay typically 10% from the measured ones, and within 25% four times in five, though small ones can be far off."}, "notes": ["The gradients are for atoms at rest. Vzz is the tensor's principal value of largest size. A coupling is the size of eQVzz/h, for the isotope's tabulated quadrupole moment Q (Stone, IAEA, INDC(NDS)-0833, 2021). A site's number counts its element's sites in the structure's order.", "The gradient at Pd is what is left of large parts that cancel. In our repeats of gradients over 0.3 × 10²¹ V/m² that passed our other checks, our DFT code's and VASP's sizes differed by over a quarter at 3 of 36 sites of Pd and 12 of 55 of Pt."], "caution": "Some of these results are doubtful; see the notes after them.", "values": {"sites": {"La1": {"Vzz_1e21_V_per_m2": 3.33, "asymmetry": 0.23, "Vzz_axis": "along c", "isotope": "139La", "quadrupole_coupling_size_MHz": 16.6, "highest_NQR_line_MHz": 3.53}, "La2": {"Vzz_1e21_V_per_m2": 5.03, "asymmetry": 0.09, "Vzz_axis": "along b", "isotope": "139La", "quadrupole_coupling_size_MHz": 25.1, "highest_NQR_line_MHz": 5.37}, "Rh": {"Vzz_1e21_V_per_m2": -0.58, "asymmetry": 0.04}, "Pd": {"Vzz_1e21_V_per_m2": 18.2, "asymmetry": 0.24, "isotope": "105Pd", "quadrupole_coupling_size_MHz": 291, "highest_NQR_line_MHz": 86.2}, "Ge1": {"Vzz_1e21_V_per_m2": 6.57, "asymmetry": 0.57, "isotope": "73Ge", "quadrupole_coupling_size_MHz": 31.2, "highest_NQR_line_MHz": 5.05}, "Ge2": {"Vzz_1e21_V_per_m2": -2.92, "asymmetry": 0.43, "isotope": "73Ge", "quadrupole_coupling_size_MHz": 13.9, "highest_NQR_line_MHz": 2.27}}}, "structure": {"cell": {"a": 4.166, "b": 4.338, "c": 25.377}, "sites": [["La", "2a", 0, 0, 0], ["La", "4j", 0.5, 0, 0.3526], ["Rh", "4i", 0, 0, 0.2502], ["Pd", "4j", 0.5, 0, 0.0997], ["Ge", "4i", 0, 0, 0.4505], ["Ge", "4j", 0.5, 0, 0.1991]], "relaxed_in": "r²SCAN", "starting_structure": "a calculated one from the Open Quantum Materials Database"}, "ground_state": {"method": "r²SCAN", "program": "our DFT code", "energy_above_hull_meV_per_atom": 0, "magnetic_order": "none"}, "notes_on_the_results": {"notes": ["At Rh, Pd, Ge1 and Ge2, a coarser mesh of k-points may change the gradient by up to a quarter, or by 0.04 × 10²¹ V/m² where it is small."]}, "run_times": {"this_property": ["Our DFT code, r²SCAN single point with electric field gradients (11 atoms, 880 k-points): 20 s on 16 vCPUs (AMD EPYC).", "Our DFT code, r²SCAN single point with electric field gradients (11 atoms, 400 k-points): 42 s on 4 vCPUs (AMD EPYC).", "Together these used 8.1 vCPU-minutes."]}}